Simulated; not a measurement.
{"formula": "ZrRuPdIn", "space_group": "F-43m", "property": "optical response and colour of a metal", "method": {"name": "r²SCAN", "program": "dft", "known_error": "In our tests on 21 metals, its reflectance near 633 nm missed the measured one by 4 percentage points in the median, but by 19 to 28 in copper, TiN and AuAl₂, and in an earlier test by 38 in VN."}, "notes": ["The spectrum is that of independent particles, without local fields or spin–orbit coupling. The free electrons' damping isn't calculated, but taken as 0.1 eV. The transitions between bands are smeared by 0.1 eV, and their lifetimes, which would smooth peaks and dips, are left out.", "A reflectance is a flat surface's at normal incidence, and the colour is that of its mirror reflection in daylight. They and ε are means over polarisations. The film is free-standing and has that mean ε, and the sunlight is AM1.5G. The sphere is far smaller than the wavelength, and a value for a range is a mean over photon energy. The dip is the lowest clear local minimum from 390 to 750 nm, and its place is only rough.", "The lowest plasmon is taken as the first energy at which ε₁ rises through zero with an ε₂ under 2, or under 5 if that zero is sharp. The strongest peak of energy loss can lie far higher. Over 8 eV ε₁ often grazes zero, so the plasmon can be many eV wide, and another zero could have counted. Its energy hasn't been tested against measurement."], "values": {"unscreened_plasma_energy_of_free_electrons_eV": 4.49, "lowest_plasmon_eV": 13.65, "interband_onset_eV": null, "reflectance_percent": {"450 nm": 50, "550 nm": 47, "633 nm": 46, "650 nm": 47}, "permittivity_at_633_nm": {"ε1": 5.2, "ε2": 16}, "dip_in_reflectance": {"wavelength_nm": 410, "reflectance_percent": 43}, "interband_ε2": {"0.5 eV": 42, "0.75 eV": 37, "1 eV": 14, "1.25 eV": 20, "1.5 eV": 19, "2 eV": 15, "3 eV": 13, "5 eV": 9.6}, "colour_CIELAB": {"L*": 74, "a*": -1, "b*": -2, "C*": 2}, "sunlight_absorbed_by_an_opaque_piece_percent": 47, "daylight_through_a_10_nm_film_percent": 25, "absorption_of_a_small_sphere_in_water_um2_per_um3": {"400 to 700 nm": 13, "700 to 1350 nm": 6.6}, "mean_interband_ε2_from_800_to_2500_nm": 25}, "structure": {"cell": {"a": 6.515}, "sites": [["Zr", "4a", 0, 0, 0], ["Ru", "4c", 0.25, 0.25, 0.25], ["Pd", "4d", 0.75, 0.75, 0.75], ["In", "4b", 0.5, 0.5, 0.5]], "relaxed_in": "r²SCAN", "starting_structure": "a calculated one from the Alexandria database"}, "ground_state": {"method": "r²SCAN", "program": "dft", "energy_above_hull_meV_per_atom": 85, "magnetic_order": "none"}, "notes_on_the_results": {"notes": ["The mean ε₁ first rises through zero at 1.10 eV, but with an ε₂ of 15 that is too damped to count as a plasmon. The lowest zero that is sharp, or has little loss, is the plasmon at 13.65 eV.", "Up to 8 eV, the mean ε₂ of the transitions between bands has local peaks of 21 at 1.4 eV and 18 at 4.2 eV. It is already over 1 at 0.3 eV, the lowest energy that is looked at, so no onset is given. A clear window, in which it stays under 1 just above the plasmon, is looked for only where the plasmon lies under 5 eV.", "Between 0.5 and 5 eV, a small sphere of it in water absorbs with its most prominent peak at 1.07 eV, where its cross-section for each volume is 7.7 μm² per μm³ and ε is −2.4 + 15i. By 5 eV that cross-section has risen further, to 55. The sphere's plasmon needs ε₁ near −3.5 and a small ε₂."]}, "run_times": {"this_property": ["r²SCAN single point with independent-particle optics (4 atoms, 1,024 k-points, 68 bands, k·p interpolation between the k-points): 37 s on 4 vCPUs (Intel Xeon)."]}}